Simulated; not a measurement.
{"formula": "MnZr4Te8", "space_group": "C2/m", "property": "band gap", "method": {"name": "HSE06, without phonons or spin–orbit coupling", "program": "dft", "known_error": "In our tests HSE06 left no gap in two magnets that are measured to have one of about 1 eV or more."}, "notes": ["The calculation keeps the crystal's symmetry, so it could miss a gap that needs orbitals or charges to order, or atoms to pair.", "The remaining notes are on the crystal's structure and ground state.", "r²SCAN+rVV10 can give a metal moments that are too large, or that the real one lacks, and can choose the wrong order."], "structure": {"cell": {"a": 13.427, "b": 7.994, "c": 9.614, "beta": 134.07}, "sites": [["Mn", "2a", 0, 0, 0], ["Zr", "4h", 0, 0.2606, 0.5], ["Zr", "4i", 0.251, 0, 0.0073], ["Te", "4i", 0.049, 0, 0.3381], ["Te", "4i", 0.4504, 0, 0.669], ["Te", "8j", 0.2016, 0.2557, 0.1699]], "relaxed_in": "r²SCAN+rVV10", "starting_structure": "a guess, made by putting other elements into another crystal's structure, and relaxing or resizing it with learned potentials"}, "values": {"band_gap_eV": 0.0}, "ground_state": {"method": "r²SCAN+rVV10", "program": "dft", "energy_above_hull_meV_per_atom": 0, "band_gap_eV": 0.0, "band_gap_with_spin_orbit_eV": 0.0, "magnetic_order": "antiferromagnetic"}, "run_times": {"this_property": ["HSE06 single point with band energies, 2 runs (26 atoms, 18 k-points, bands at 13 k-points, spin-polarised): 2.7 to 2.8 min each on 32 vCPUs (AMD EPYC).", "PBEsol+U single point, 2 runs (26 atoms, 4 k-points, spin-polarised): 14 to 18 s each on 4 vCPUs (AMD EPYC).", "PBEsol+U search for the lowest filling of the orbitals (26 atoms, 4 k-points, spin-polarised, light settings): 15 s on 4 vCPUs (AMD EPYC).", "Together these used 3.0 vCPU-hours."]}}